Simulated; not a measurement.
{"what": "Modifying a surface, as before an etch: added HBr, on bare 4H-SiC(11-20)", "coverage": "1 HBr molecule in the cell, which is 0.9 per nm², or 1/2 for each (1×1) cell of the unreconstructed face", "series": "The coverage changes, through 1, 4, 8, 12 and 16 in the cell.", "method": "Plane-wave PAW DFT in our DFT code, with a smooth cutoff centred on 570 eV, a Γ-centred 3×3 mesh, a dipole correction, and Gaussian smearing of 0.02 eV, extrapolated to zero. Slabs and gases were relaxed in r²SCAN+rVV10. RPBE, rev-vdW-DF2 and HSE06 are single points on the r²SCAN+rVV10 structures and lattice, and of those only rev-vdW-DF2 has dispersion. The cell keeps the untreated lattice, so a modified layer can be strained. Energies have no zero-point, thermal or spin–orbit terms, and none is a barrier. Each slab's energy had a search for lower electronic states, spin-polarised ones included (a lighter one in HSE06). Each gas is the lowest of a few shapes, in each functional's own lowest spin, which needn't be the measured ground state.", "starting_surface": "C₅₆Si₅₆, over 107.2 Å². The slab was cut from the bulk crystal, with 7 atomic layers and a bare, relaxed back. The lowest 3 are held. The best arrangements from annealing with the learned potential PET-MAD-S were at most 0.01 eV lower in DFT.", "search": "Basin hopping with short anneals, on the learned potentials PET-MAD-XS and PET-MAD-S (1.6), which have no spin, tried 4,918 structures, with the added atoms on the surface, in its bonds and beneath it. The lowest structures with other added elements were also tried here, first on a learned potential. The surface's own atoms could move, but none was added or lost. A structure didn't count if a molecule had come off (but for a hydride that hydrogen bonds hold), if two like added atoms had bonded, if one lay among the held atoms, or if it stood over 6 Å above the starting top. DFT calculated 16 of them and relaxed 7, with PET-MAD-S choosing the optimiser's steps. The lowest in this cell needn't be the real surface's form, nor one that it can reach.", "known_errors": "This kind's check against measurements passed for structures, and missed for energies and levels. In r²SCAN+rVV10, 25 bond lengths of adatoms on metals, Si and Ge were off by a mean 1.3% (0.03 Å), and the commonest site was right in all 30 layers, though for I on Ni(100) the lowest structure was a rebuilt one, and not the measured overlayer. It overbound H, O, Cl and I on metals by a mean 12% of the bond to the free atom (0.41 eV in 14 cases, against a mark of 8%), and by 28% in the four with a halogen. On those 14, rev-vdW-DF2 erred by 12% and RPBE by 5%. They take the lowest calculated coverage, which can be below the measured one. In r²SCAN+rVV10, eight changes of a work function, ionisation energy or electron affinity were off by a mean 38% (0.51 eV, against a mark of 25%), and 11 of 12 measured signs were right. The largest error was 87% (2.6 eV), for O on diamond, where the search found a rebuilt layer that the real surface needn't have. No binding energy was checked on a semiconductor. Against nine measured enthalpies of reactions among main-group gases, the bare electronic energies were off by a mean 2% (0.16 eV) in r²SCAN+rVV10, 8% in RPBE, 5% in rev-vdW-DF2 and 2% in HSE06. Against four of tungsten's fluorides, which also lack spin–orbit coupling, r²SCAN+rVV10 overbound by a mean 7% (0.9 eV). Removal energies haven't been checked against measurements, and aren't etch rates. They can jump by several eV between coverages, with how well the hole heals. Of about 1,600 whose remaining atoms another calculation also reached, a fifth were over 10% lower with the rest in its lowest known form. RPBE's removal energies can be far below the others'. In one test each on Si, TiN and HfO₂, relaxing the slabs in RPBE at its own volume raised them by 1, 5 and 19% (up to 0.65 eV), which closed under a fifth of that difference. A second search, twice as hard and from another seed, ended over 0.05 eV a cell above or below the first in 3 of 78 plain overlayers, and in 33 of 76 rebuilt layers. Those 33 differed by a median 3% of the mean reaction energy (0.04 eV), and four by over 10%. On the same structures and one k-point, VASP differed from our DFT code by a mean 0.7% in both 173 reaction energies (0.01 eV) and 100 removal energies (0.03 eV).", "lowest_structure_in_r²SCAN+rVV10": "The added atoms lie on the surface, and break none of its back bonds. Still whole: 0 of the 1 HBr.", "reaction_energies_eV (negative is downhill)": [{"reaction": "HBr(g) → HBr(surface, split or whole)", "mean_from_the_starting_surface": {"r²SCAN+rVV10": -3.42, "RPBE": -2.71, "rev-vdW-DF2": -3.23, "HSE06": -3.17}, "methods_on_its_sign": "they agree"}], "taking_off_an_atom": {"about": "The energy to take one atom of the surface into the gas, alone or with ligands from within 5 Å. PET-MAD-S ranked up to 12 unlike atoms that have enough within that reach, mostly with only their own and the nearest others, and DFT relaxed what the easiest of those left behind. That had no further search, so each value is an upper bound on its reaction's energy in this cell. A lone atom was taken from a modified site. Bonds and moves are net changes, since a like atom can drop into the hole. Only these products were tried.", "from_this_surface": [{"leaves_as": "SiBr(g)", "its_unpaired_electrons_in_r²SCAN+rVV10": 1, "energy_eV": {"r²SCAN+rVV10": 6.83, "RPBE": 5.09, "rev-vdW-DF2": 5.99, "HSE06": 6.49}, "methods_on_the_sign": "they agree", "bonds_cut": {"C–Si": 3, "Si–Br": 1}, "net_bonds_gained_by_the_rest": {"C–C": 2, "C–Si": -2}, "its_ligands": "It had none of its 1 ligand, and took 1 from other atoms.", "atoms_tried": 6, "largest_move_of_the_rest_Å": 2.29}], "from_the_starting_surface": [{"leaves_as": "Si(g)", "its_unpaired_electrons_in_r²SCAN+rVV10": 2, "energy_eV": {"r²SCAN+rVV10": 7.31, "RPBE": 6.17, "rev-vdW-DF2": 6.78, "HSE06": 7.17}, "methods_on_the_sign": "they agree", "bonds_cut": {"C–Si": 3}, "net_bonds_gained_by_the_rest": {"C–C": 2, "C–Si": -2}, "atoms_tried": 3, "largest_move_of_the_rest_Å": 2.42, "with_the_rest_in_its_lowest_known_form": {"about": "Another calculation reached a lower structure of the remaining atoms, by taking SiS off the surface with added S (1 in the cell). Getting there from this one may take several hops, which weren't calculated.", "energy_eV": {"r²SCAN+rVV10": 7.08, "RPBE": 5.91, "rev-vdW-DF2": 6.54, "HSE06": 6.98}}}]}, "the_modified_layer": {"about": "All in r²SCAN+rVV10, as means over each group. For the surface's own atoms, two numbers are the values before and after the modification. Bonds are judged by distance. A back bond joins two of the starting surface's atoms, other than H and terminal groups, and counts as broken once it's 25% longer or another atom has gone into it. ICOHP (more negative for a stronger covalent bond, and not a bond energy) and the bond order ICOBI come from our DFT code's own, still provisional projection, and compare only between bonds of the same elements. Bader's charges are left out where their basins are in doubt. Löwdin's depend on the projection, and show only trends.", "added_atoms": [{"atoms": "1 Br, bonded to 1 Si", "height_over_those_Å": 1.98, "Bader_charge_e": -0.73, "Löwdin_charge_e": -0.2, "Br–Si": {"length_Å": 2.239, "ICOHP_eV": -6.54, "ICOBI": 0.88}}, {"atoms": "1 H, bonded to 1 C", "height_over_those_Å": 0.89, "Bader_charge_e": 0.05, "Löwdin_charge_e": 0.23, "H–C": {"length_Å": 1.098, "ICOHP_eV": -7.93, "ICOBI": 0.89}}], "lowest_and_highest_added_atom_over_the_starting_top_Å": [0.86, 2.02], "mean_distance_to_the_nearest_like_added_atom_Å": {"Br": 10.07, "H": 10.07}, "the_surface's_atoms": [{"atoms": "1 C, bonded to 1 H of the added atoms", "rise_Å": -0.03, "Bader_charge_e": [-2.78, -2.2], "change_of_Löwdin_charge_e": 0.11, "back_bonds_an_atom": {"before": 3.0, "kept": 3.0}, "kept_back_bonds": {"to": "Si", "length_Å": [1.799, 1.868], "ICOHP_eV": [-8.53, -7.25], "ICOBI": [1.011, 0.841]}}, {"atoms": "1 Si, bonded to 1 Br of the added atoms", "rise_Å": 0.27, "Bader_charge_e": [2.76, 2.88], "change_of_Löwdin_charge_e": -0.1, "back_bonds_an_atom": {"before": 3.0, "kept": 3.0}, "kept_back_bonds": {"to": "C", "length_Å": [1.796, 1.865], "ICOHP_eV": [-8.46, -7.21], "ICOBI": [1.013, 0.832]}}], "broken_back_bonds_in_the_cell": 0}, "levels_eV": {"about": "The edges are the highest filled and lowest empty levels on the mesh, from the vacuum over the top face. The whole slab's are often states of its untreated back, so the upper half's take only levels with a third or more of their weight above about the starting slab's middle, and can jump by 1 eV or more as a level crosses that share. They are a thin slab's, which may be surface states, and aren't the bulk's ionisation energy or electron affinity.", "edges": {"r²SCAN+rVV10": {"before": {"whole_slab": [-5.64, -4.63], "upper_half": [-5.64, -4.63]}, "after": {"whole_slab": [-5.71, -4.69], "upper_half": [-5.71, -4.69]}}, "HSE06": {"before": {"whole_slab": [-5.95, -4.39], "upper_half": [-5.95, -4.39]}, "after": {"whole_slab": [-6.04, -4.47], "upper_half": [-6.04, -4.47]}}}, "rise_of_the_vacuum_level_over_the_held_atoms'_potential": {"r²SCAN+rVV10": 0.1, "RPBE": 0.1, "rev-vdW-DF2": 0.08, "HSE06": 0.12}}, "other_structures": {"others_that_r²SCAN+rVV10_relaxed_to_within_0.01_to_0.2_eV_a_cell": 1}, "structure": {"about": "Relaxed in r²SCAN+rVV10, in Cartesian Å, and without its 64 deepest atoms.", "cell": [[10.652, 0.0, 0.0], [0.0, 10.068, 0.0], [0.0, 0.0, 29.0]], "added": ["Br 4.44 5.48 13.31", "H 5.83 2.76 12.15"], "others": ["Si 5.39 5.05 11.33", "C 0.00 8.22 11.29", "C 0.00 3.18 11.28", "C 5.36 8.21 11.26", "C 5.33 3.18 11.26", "C 7.07 5.71 11.20", "C 8.90 0.69 11.19", "C 3.60 0.68 11.19", "C 1.72 5.73 11.16", "Si 10.48 9.95 11.06", "Si 0.16 4.92 11.04", "Si 5.17 9.93 11.03", "Si 6.95 7.44 11.03", "Si 3.70 2.40 11.02", "Si 1.58 7.46 11.01", "Si 9.08 2.42 11.00", "Si 4.45 7.53 9.80", "Si 9.77 7.55 9.79", "Si 0.89 2.52 9.79", "C 4.45 5.65 9.78", "Si 7.98 5.06 9.76", "Si 2.68 5.06 9.76", "Si 2.65 10.07 9.75", "Si 7.99 0.00 9.75", "C 0.90 0.64 9.75", "C 6.23 0.64 9.74", "C 9.74 5.67 9.73", "C 2.69 8.20 9.73", "C 2.66 3.17 9.73", "C 7.97 3.17 9.73", "C 8.02 8.20 9.72", "Si 6.23 2.52 9.72", "Si 5.34 5.04 8.21", "C 5.32 8.16 8.19", "C 0.00 8.17 8.19", "C 0.02 3.14 8.19", "C 5.32 3.14 8.19", "C 3.54 0.61 8.18", "C 7.11 5.65 8.18", "C 1.80 5.65 8.18", "C 8.87 0.62 8.18", "Si 0.02 5.03 8.18", "Si 7.10 7.54 8.18", "Si 10.64 10.05 8.17", "Si 1.78 7.54 8.17", "Si 5.31 10.04 8.17", "Si 8.89 2.51 8.17", "Si 3.55 2.50 8.17"]}, "run_times": ["r²SCAN+rVV10 relaxation of the starting surface in our DFT code, with other functionals' single points (112 atoms): 855 s on 16 vCPUs (Intel Xeon).", "r²SCAN+rVV10 relaxations of a gas in our DFT code, with other functionals' single points, 3 runs (1 to 2 atoms): 320 to 578 s each on 8 vCPUs (AMD EPYC).", "relaxations with the treatment undone, on the learned potential PET-MAD-S (1.6): 21 s on 16 vCPUs (AMD EPYC 9755).", "r²SCAN+rVV10 relaxations of the surfaces that products leave behind, in our DFT code, with other functionals' single points, 3 runs (111 to 112 atoms): 1,808 to 4,092 s each on 16 vCPUs (AMD EPYC, AMD EPYC 9755, Intel Xeon).", "HSE06 single points in our DFT code, from r²SCAN+rVV10's states, 3 runs (112 to 114 atoms): 50 to 62 s each on one H100.", "basin hopping on the learned potentials PET-MAD-XS and PET-MAD-S (1.6), 2 runs (114 atoms): 951 to 952 s each on 16 vCPUs (Intel Xeon).", "r²SCAN+rVV10 relaxations of a coverage's candidates in our DFT code, with other functionals' single points (114 atoms): 1,911 s on 16 vCPUs (AMD EPYC).", "relaxations with a learned potential, and not DFT (114 atoms): 1 s on one shared H100."]}